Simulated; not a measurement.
{"formula": "PbVO3Cl", "space_group": "Pnma", "property": "lattice thermal conductivity", "of": {"temperature_K": 300}, "method": {"name": "the phonons' Boltzmann equation with three-phonon, four-phonon and isotope scattering, and wave-like tunnelling between branches, on forces from r²SCAN+rVV10", "program": "The DFT code, phono3py 4.13 and FourPhonon 1.3, with our own scripts for the force constants", "known_error": "In our test of r²SCAN+rVV10 near 300 K on 14 crystals of layers or chains, and none of molecules, it was typically a factor of 1.4 from the measured value, and mostly too high."}, "notes": ["The conductivity is a mean over directions, for the perfect lattice as it is at 0 K, whether or not that survives to this temperature.", "The force constants were fitted to the forces in 58 randomly displaced supercells, with Born charges found by perturbation theory with r²SCAN.", "Across weak bonds the value is the least sure: in three layered crystals, other random supercells moved it by 11 to 24%, and the ratio of the best direction to the worst by up to 37%.", "The strongest bonds set the cubic forces' share, which says little of a loosely held atom.", "The carriers' medians are weighted by the heat that each mode carries, and that of the free path needn't be the product of the other two. These medians follow whichever modes still carry the heat, so more scattering can raise them.", "The carriers' speed along a direction is only its part that way, and the figures that name no direction are of the mean.", "Branches are counted from the lowest at each wavevector.", "The phonons' mesh has 225 wavevectors, and a listed mode's share of the heat is that of all its equivalent wavevectors together. The modes nearest Γ also stand for the longer waves that the mesh misses, so their shares, and those of the lowest frequencies, depend on the mesh.", "Tunnelling between branches is in the conductivity, and is left out of the shares of the heat and of the medians.", "Wavevectors q are in the reciprocal axes of the conventional cell.", "The vibrations are calculated without spin–orbit coupling, which can shift them with such heavy atoms.", "The remaining notes are on the crystal's structure and ground state.", "In our tests on thirteen oxides of pentavalent V, the gap in r²SCAN was from 13% narrower than the measured one to 30% wider, and more often wider."], "caution": "Some of these results are doubtful; see the notes after them.", "structure": {"cell": {"a": 10.026, "b": 5.247, "c": 7.093}, "sites": [["Pb", "4c", 0.1743, 0.25, 0.1051], ["V", "4c", 0.0287, 0.25, 0.5684], ["O", "4c", 0.1404, 0.25, 0.7313], ["O", "8d", 0.0894, 0.0061, 0.3875], ["Cl", "4c", 0.3951, 0.25, 0.4461]], "relaxed_in": "r²SCAN+rVV10", "starting_structure": "a measured one from the Crystallography Open Database"}, "values": {"conductivity_W_per_m_K": 1.9, "conductivity_by_axis_W_per_m_K": {"a": 0.75, "b": 4.2, "c": 0.83}, "isotopically_pure_conductivity_W_per_m_K": 2.0, "conductivity_in_100_nm_grains_W_per_m_K": 1.8, "conductivity_by_axis_within_one_100_nm_grain_W_per_m_K": {"a": 0.61, "b": 4.0, "c": 0.71}, "frequency_below_which_heat_is_carried_in_100_nm_grains_cm-1": {"50%": 235, "90%": 482}, "percent_of_heat_by_the_lowest_three_branches_in_100_nm_grains": 20, "lattice_thermal_diffusivity_mm2_per_s": 0.91, "isochoric_heat_capacity_MJ_per_m3_K": 2.13, "heat_carriers": {"median_free_path_nm": 3.6, "median_speed_km_per_s": 2.5, "median_lifetime_ps": 1.1, "percent_of_heat_capacity_that_carries_half_the_heat": 3.9}, "heat_carriers_along_the_best_direction": {"median_speed_km_per_s": 3.7, "median_lifetime_ps": 0.81, "percent_of_heat_capacity_that_carries_half_the_heat": 3.1}, "heat_carriers_along_the_worst_direction": {"median_speed_km_per_s": 1.6, "median_lifetime_ps": 12, "percent_of_heat_capacity_that_carries_half_the_heat": 0.14}, "frequency_below_which_heat_is_carried_cm-1": {"50%": 234, "90%": 477}, "percent_of_heat_by_frequency_cm-1": {"0 to 100": 38, "100 to 200": 9, "200 to 300": 21, "300 to 400": 19, "400 to 500": 5, "500 to 600": 4, "over 600": 5}, "percent_of_heat_by_branch": {"1": 11, "2": 10, "3": 4, "4": 6, "5": 1, "6": 0, "7 to 72": 68}, "modes_that_carry_the_most_heat": [{"branch": 2, "at": "q = (0, 1/9, 0)", "equivalent_wavevectors": 2, "frequency_cm-1": 17, "speed_km_per_s": 2.2, "lifetime_ps": 40, "percent_of_heat": 1.9}, {"branch": 2, "at": "q = (1/5, 1/9, 0)", "equivalent_wavevectors": 4, "frequency_cm-1": 22, "speed_km_per_s": 2.6, "lifetime_ps": 17, "percent_of_heat": 1.9}, {"branch": 4, "at": "q = (1/5, 0, 0)", "equivalent_wavevectors": 2, "frequency_cm-1": 23, "speed_km_per_s": 3.2, "lifetime_ps": 19, "percent_of_heat": 1.8}, {"branch": 1, "at": "q = (1/5, 0, 1/5)", "equivalent_wavevectors": 4, "frequency_cm-1": 21, "speed_km_per_s": 1.8, "lifetime_ps": 22, "percent_of_heat": 1.4}, {"branch": 1, "at": "q = (1/5, 1/9, 1/5)", "equivalent_wavevectors": 8, "frequency_cm-1": 25, "speed_km_per_s": 1.8, "lifetime_ps": 12, "percent_of_heat": 1.4}, {"branch": 2, "at": "q = (0, 0, 1/5)", "equivalent_wavevectors": 2, "frequency_cm-1": 21, "speed_km_per_s": 1.9, "lifetime_ps": 24, "percent_of_heat": 1.2}, {"branch": 4, "at": "q = (0, 1/9, 0)", "equivalent_wavevectors": 2, "frequency_cm-1": 32, "speed_km_per_s": 3.0, "lifetime_ps": 12, "percent_of_heat": 1.1}, {"branch": 1, "at": "q = (1/5, 1/9, 0)", "equivalent_wavevectors": 4, "frequency_cm-1": 20, "speed_km_per_s": 1.8, "lifetime_ps": 18, "percent_of_heat": 1.0}], "heat_capacity_weighted_anharmonic_linewidth_percent_of_frequency": 4.4, "cubic_forces_at_classical_thermal_displacements_percent_of_harmonic": 14, "four_phonon_percent_of_heat_carrying_phonons_scattering": 13, "tunnelling_percent_of_conductivity": 15}, "ground_state": {"method": "r²SCAN+rVV10", "program": "dft", "energy_above_hull_meV_per_atom": 0, "magnetic_order": "none"}, "notes_on_the_results": {"notes": ["The conductivity would be 14% higher without four-phonon scattering, and 1% lower in the relaxation-time approximation.", "Our own correction for the longest sound waves, which phono3py's mesh samples poorly, gives 6% of the conductivity.", "The grains' walls are taken to scatter every phonon. The conductivity in grains includes 0.29 W/(m K) of tunnelling, which was calculated again with the walls' scattering added to the modes' widths. The values by axis within one grain include tunnelling.", "Tunnelling isn't calculated again for the mean values without four-phonon scattering and with one isotope of each element, but is held at 0.29 W/(m K).", "By the fitted force constants, the lowest optical mode at Γ is 18 cm⁻¹, moving the atoms mostly along b, with 70% of its kinetic energy on Pb, 11% on O and 11% on V; and the lowest mode of the waves that double the cell, at q = (1/2, 0, 0), is 13 cm⁻¹, moving the atoms mostly along b, with 68% of its kinetic energy on Pb, 12% on O and 12% on V. Under 40 cm⁻¹ the fit can be off by tens of cm⁻¹, and can hide a weak instability. A mode can be low because its atoms are heavy, so these shares needn't show which atom is held most loosely.", "At 300 K its phonons are strongly damped. Heat then also shifts their frequencies, which is left out, and can change the value by a third or more.", "A separate calculation of its harmonic spectrum, by frozen waves, found no imaginary mode at its own wavevectors."]}, "run_times": {"this_property": ["Drawing of randomly displaced supercells: 2 s on 4 vCPUs (AMD EPYC).", "r²SCAN+rVV10 single point, 62 runs: from 8 s (72 atoms, 4 k-points) to 42 s (120 atoms, 6 k-points) on 16 vCPUs (AMD EPYC), summing to 18 min.", "r²SCAN DFPT permittivity and Born charges with their ground state (24 atoms, 54 k-points, further k-points of its own for the field's response): 14 s on 16 vCPUs (AMD EPYC).", "phono3py and FourPhonon, phonon Boltzmann transport with three-phonon scattering and randomly sampled four-phonon processes, after a fit of force constants to given forces (24 atoms, 225 three-phonon q-points): 5.3 min on 16 vCPUs (AMD EPYC).", "Together these used 6.3 vCPU-hours."]}}